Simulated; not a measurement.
{"formula": "KAc2TaO6", "space_group": "C2/m", "property": "relaxed structure and formation energy", "method": {"name": "r²SCAN", "program": "dft", "known_error": "On oxides and halides in our tests, it missed measured formation enthalpies by 0.07 eV per atom and volumes by 1% on average."}, "notes": ["A learned potential took the relaxation's first steps, and DFT finished it. No distortion of lower symmetry was looked for, except any that an order of spins or orbitals brings, so the crystal may be unstable against one.", "The values with spin–orbit coupling rest on a further run, with no atom moved. All the others leave it out.", "The hull is built from a list of measured and predicted phases of these elements, in the same method. Most of those were relaxed by a learned potential and then loosely by DFT, which in a few left the potential's cell as it was.", "In our tests the cohesive energies of 22 transition metals missed by 0.4 eV per atom on average, and a compound carries its elements' errors in proportion.", "A label such as Ac1 counts that element's sites, in the structure's order.", "The formation energy is relative to bcc K, fcc Ac, bcc Ta and O₂ molecules.", "Our list of phases has no other structure of this formula, so none was compared.", "Actinium has no stable isotope, so this crystal is radioactive.", "In a wide-gap oxide of Ti, V, Nb, Ta, Mo or W, the gap in r²SCAN is typically 0 to 15% below the measured edge of absorption, by our tests."], "structure": {"cell": {"a": 13.072, "b": 5.936, "c": 9.115, "beta": 106.22}, "sites": [["K", "4i", 0.1145, 0, 0.486], ["Ac", "4i", 0.1302, 0, 0.9263], ["Ac", "4i", 0.4091, 0, 0.7869], ["Ta", "4i", 0.3402, 0, 0.2976], ["O", "4g", 0, 0.2534, 0], ["O", "4i", 0.3185, 0, 0.4883], ["O", "8j", 0.0512, 0.2747, 0.7018], ["O", "8j", 0.2397, 0.2253, 0.1728]], "relaxed_in": "r²SCAN", "before_relaxation": {"source": "a guess, made by putting other elements into another crystal's structure, and relaxing or resizing it with learned potentials", "space_group": "C2/m", "cell": {"a": 13.028, "b": 5.896, "c": 9.13, "beta": 105.96}, "sites": [["K", "4i", 0.1127, 0, 0.4793], ["Ac", "4i", 0.1308, 0, 0.9276], ["Ac", "4i", 0.4095, 0, 0.7873], ["Ta", "4i", 0.3389, 0, 0.2974], ["O", "4g", 0, 0.2533, 0], ["O", "4i", 0.3183, 0, 0.4883], ["O", "8j", 0.0525, 0.2736, 0.7029], ["O", "8j", 0.238, 0.2261, 0.1743]]}}, "values": {"formation_energy_eV_per_atom": -3.329, "energy_above_hull_meV_per_atom": 0, "cohesive_energy_eV_per_atom": 6.62, "band_gap_eV": 4.24, "gap_is_direct": true, "least_direct_gap_eV": 4.24, "density_g_per_cm3": 7.53, "volume_Å3_per_atom": 16.98, "magnetic_order": "none", "formation_energy_with_spin_orbit_eV_per_atom": -3.325, "band_gap_with_spin_orbit_eV": 4.21, "least_direct_gap_with_spin_orbit_eV": 4.22, "dimensions_of_bonding": 3, "is_polar": false, "nearest_neighbours_Å": {"Ta–O": 1.84, "Ac–O": 2.46, "K–O": 2.66}, "neighbours": {"K": "7 O at 2.66 to 3.09 Å and 1 K at 3.07 Å [2 more O at 3.56 Å]", "Ac1": "8 O at 2.50 to 2.69 Å [AcO₈ cube]", "Ac2": "7 O at 2.46 to 2.65 Å", "Ta": "5 O (1 at 1.84, 2 at 1.95 and 2 at 1.99 Å) [TaO₅ square pyramid]", "O1": "4 Ac (2 at 2.46 and 2 at 2.50 Å)", "O2": "1 Ta at 1.84 Å, 1 Ac at 2.65 Å and 3 K (1 at 2.66 and 2 at 3.09 Å)", "O3": "1 Ta at 1.95 Å, 2 Ac at 2.58 and 2.59 Å and 2 K at 2.85 and 2.86 Å", "O4": "1 Ta at 1.99 Å and 3 Ac (1 at 2.64, 1 at 2.66 and 1 at 2.69 Å)"}, "shortest_distances_of_other_pairs_Å": {"K–Ta": 3.52, "Ac–Ta": 3.57, "K–Ac": 3.83, "Ac–Ac": 3.95}, "lowest_mixture_of_other_formulas": [{"formula": "Ac3TaO7", "space_group": "Cmcm", "share_of_atoms": 0.733, "formation_energy_eV_per_atom": -3.598, "structure_is_by_analogy": true}, {"formula": "K3TaO4", "space_group": "P-1", "share_of_atoms": 0.267, "formation_energy_eV_per_atom": -2.459, "structure_is_by_analogy": true}], "energy_above_that_mixture_meV_per_atom": -35}, "notes_on_the_results": {"notes": ["Through its 8 O, Ac1 shares edges with 8 Ac and 3 Ta. Through its 7 O, Ac2 shares edges with 6 Ac and 1 Ta, and corners with 3 Ta. Through its 5 O, Ta shares edges with 4 Ac, and corners with 3 Ac. That count leaves out K.", "The relaxed crystal is itself among the listed phases, one built by analogy with a form of KLa₂NbO₆.", "No moments survive from a start with parallel spins.", "The band gap is direct, at the zone-boundary point k = (1, 0, −0.5). The valence bands are as high at a point near k = (0.73, 0, 0.35), to within 0.01 eV. Here k is in the reciprocal axes of the conventional cell."]}, "run_times": {"relaxation_and_ground_state": ["The learned potential PET-MAD, first guess at the structure, which DFT may not use (20 atoms): 11 s on 4 vCPUs (AMD EPYC).", "r²SCAN single point, 2 runs (20 atoms): 13 s (24 k-points) and 39 s (30 k-points, spin-polarised) on 4 vCPUs (AMD EPYC).", "r²SCAN single point (20 atoms, 128 k-points): 15 s on 16 vCPUs (Intel Xeon).", "r²SCAN relaxation (20 atoms, 30 k-points, 8 steps): 29 s on 16 vCPUs (AMD EPYC).", "r²SCAN single point with band energies, 2 runs (20 atoms, 30 k-points): 12 s (bands at 27 k-points) and 27 s (bands at 74 k-points) on 16 vCPUs (Intel Xeon).", "r²SCAN single point with band energies (20 atoms, 30 k-points, bands at 10 k-points): 17 s on 4 vCPUs (AMD EPYC).", "r²SCAN+SOC single point with band energies (20 atoms, 24 k-points, bands at 11 k-points): 91 s on 16 vCPUs (Intel Xeon).", "Together these used 52 vCPU-minutes."]}}